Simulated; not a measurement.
{"material": "amorphous SiO₂/largely crystalline HfO₂ with an oxide layer of B, at 3.6×10¹⁴ cations/cm²", "family": "thinner and thicker dipole layers between amorphous silica and largely crystalline hafnia", "design": {"dopant": "B", "codopant": null, "share": 50, "cations": 4}, "added_cations_1e14_per_cm2": {"B": 3.63}, "method": "Learned potentials made this structure. NEP89 quenched the two films, and PET-MAD relaxed them, and then, with every mass set to 25 u, melted the middle of the stack at 5000 K, held it at 3200 K for 4.5 ps, cooled it to 1400 K in 9 ps and then to 100 K, and relaxed it. r²SCAN at 500 eV (PAW, Γ point, dipole correction) then relaxed it for up to 12 steps, towards 0.12 eV/Å. Atoms tagged 0 stayed where the potentials put them, and those tagged 2 moved as one body. The undoped stacks' and crystalline oxides' values were calculated beforehand in the DFT code, with the same PAW files. A threshold shift is the vacuum step of a blank, which is the same stack with a layer of HfO₂, less this stack's. The blank's layer has as many cations as this one. What HSE06 adds to the blank is taken from a blank with eight. No cell was tested for whether bonds still join the silica to the hafnia.", "check_against_measurements": "At this dose the method failed its check. With La, Al and Y, mean shifts from the blank were 0.165 V off, where predicting no shift gives 0.166, though the three came out in the measured order. From the stack with no layer, which wasn't the check's zero, they were 0.05 V off. The measured values were interpolated or scaled from other doses, and the other elements and quantities are unchecked at this one. No measured shift was compared for B.", "limits": "There is no silicon channel, gate metal or fixed charge, and the layer was put at the interface by hand. The potentials have no explicit long-range electrostatics. PET-MAD's energies favour large dipoles more than r²SCAN's do, so it probably exaggerates differences between layers. The slab's free faces can set its gap. The melt's height is fixed by an assumed volume for each oxide, which the added thickness mostly repeats.", "note": "This is one small glass. Its step scatters from glass to glass by 0.6 to 1.2 V, depending on the layer, so only the mean of many is a prediction. A state's shares are as the DFT code divides it among the atoms, and another division would give other shares.", "zero_of_the_shifts": "The blank only adds HfO₂ to HfO₂, which should shift nothing, yet its vacuum step lies 0.21 ± 0.05 V from that of the stack with no layer, for an unknown cause. So the zero of these shifts is unsure by about that much, and those from the blank were mostly more negative than the measured ones. This layer's mean shift is negative from the blank and positive from the stack with no layer, so the calculation doesn't show which way it moves a threshold.", "threshold_shift_of_all_cells_V": {"mean": -0.098, "standard_error": 0.08, "cells": 127, "mean_from_the_stack_with_no_layer": 0.111}, "r2SCAN": {"vacuum_step_hafnia_less_silica_eV": -0.946, "slab_gap_eV": 4.099, "highest_filled_state_shares": {"O": 0.96, "Si": 0.0, "Hf": 0.04, "B": 0.0}, "lowest_empty_state_shares": {"O": 0.37, "Si": 0.0, "Hf": 0.62, "B": 0.01}, "threshold_shift_V": -0.625, "largest_force_left_eV_per_angstrom": 0.065, "dopants": {"B": {"effective_coordination_number": 2.98, "oxygen_bond_angstrom": 1.38, "share_of_its_oxygens_on_Si": 0.17, "share_of_its_oxygens_on_Hf": 0.83}}, "Si_O_Si_bridges": 43, "oxygens_on_one_Si": 10, "O_O_bonds": 0}, "structure_from_the_learned_potentials": {"cell_angstrom": [10.5, 10.5, 27.0], "elements": "O O O O O Si Si O O O O O O O Si O O Si O O O Si Si Si Si O O Si O O O Si O Si O O O O O O O Si O O O Si O Si O O Si Si O O Si O Si O O Si Si O O O Si O Si O O Si O Si Hf Hf Hf Hf Hf O O O O Hf O O Hf O Hf Hf Hf O O O O Hf O Hf O O O O O O O O O O O O O O O Hf Hf O Hf O Hf O O O Hf O Hf O O O O Hf O Hf O Hf Hf Hf O O O O O O O O O Hf B O B B B O O O O O", "tags": "1110111100111110000111101000101100000110110110000100000100101100011000012121212121222121221112221112222122112112122122121111221111112122122122111111111111", "positions_angstrom": [[2.901, 8.401, 13.308], [2.572, 8.849, 10.626], [2.167, 5.092, 9.936], [6.349, 4.383, 5.611], [9.457, 8.512, 9.785], [1.87, 8.403, 12.024], [1.597, 5.351, 11.438], [5.494, 6.611, 11.92], [3.03, 7.819, 5.963], [0.044, 4.913, 8.341], [0.686, 9.533, 12.302], [9.955, 5.548, 15.633], [7.854, 7.195, 11.196], [8.471, 6.336, 18.305], [2.543, 1.67, 9.993], [4.617, 9.996, 6.132], [5.6, 1.878, 5.617], [1.66, 4.864, 8.398], [2.139, 3.711, 7.365], [1.278, 6.917, 11.794], [7.005, 8.902, 9.248], [8.493, 5.293, 15.001], [2.514, 9.388, 9.095], [7.954, 4.515, 5.875], [6.625, 6.21, 10.807], [3.749, 8.804, 8.312], [10.024, 2.492, 7.297], [2.183, 3.877, 5.744], [6.468, 2.644, 9.838], [4.959, 3.397, 7.69], [2.199, 0.943, 11.414], [10.464, 3.022, 10.83], [3.728, 3.622, 5.314], [8.817, 10.15, 6.011], [9.662, 0.844, 5.28], [1.021, 2.878, 5.149], [1.15, 9.013, 8.31], [7.154, 4.73, 11.114], [6.333, 6.461, 9.205], [2.187, 6.271, 7.802], [0.239, 4.43, 11.569], [6.655, 3.207, 11.337], [5.723, 0.973, 8.09], [0.047, 0.204, 9.933], [2.607, 0.493, 8.904], [6.803, 7.678, 8.162], [1.872, 5.429, 5.336], [10.202, 9.527, 8.794], [5.679, 7.827, 6.993], [7.7, 2.258, 12.096], [5.149, 3.364, 6.063], [10.038, 2.383, 5.669], [9.385, 9.998, 7.512], [8.171, 4.303, 7.49], [5.798, 0.552, 6.508], [3.955, 2.385, 9.834], [9.48, 3.697, 8.239], [8.848, 3.365, 5.129], [8.271, 10.371, 13.989], [4.233, 8.568, 6.798], [8.019, 8.642, 10.522], [9.256, 3.136, 9.753], [7.244, 10.468, 6.128], [8.555, 5.945, 5.358], [9.135, 7.288, 6.078], [2.663, 4.831, 12.51], [5.263, 2.327, 8.858], [8.223, 7.359, 7.437], [0.26, 7.228, 6.256], [1.817, 6.752, 6.291], [8.934, 8.699, 5.276], [0.638, 0.414, 11.443], [0.874, 1.363, 21.435], [6.632, 5.171, 17.989], [3.468, 3.114, 20.35], [0.553, 8.312, 17.779], [8.717, 6.614, 20.327], [1.706, 1.837, 16.082], [2.352, 4.862, 20.054], [3.346, 2.388, 14.416], [7.597, 4.864, 20.042], [5.856, 7.057, 13.831], [4.839, 3.118, 21.823], [7.281, 10.108, 21.86], [6.133, 1.362, 21.446], [2.3, 8.555, 16.764], [3.469, 6.615, 20.347], [8.357, 2.067, 13.925], [8.715, 10.113, 20.326], [2.026, 3.111, 21.871], [6.21, 9.305, 13.536], [3.414, 6.473, 18.211], [0.84, 6.278, 17.812], [6.134, 4.863, 21.443], [10.083, 3.113, 21.802], [0.878, 4.861, 21.437], [3.476, 10.12, 14.937], [7.683, 6.55, 14.352], [1.271, 2.684, 9.87], [4.878, 1.37, 19.865], [4.879, 8.364, 19.863], [7.282, 6.614, 21.858], [2.024, 6.614, 21.864], [6.546, 1.966, 14.648], [7.598, 8.363, 20.039], [10.126, 1.367, 19.845], [3.873, 9.918, 18.195], [8.6, 3.99, 14.06], [10.126, 8.367, 19.847], [5.708, 3.443, 17.496], [5.279, 3.249, 12.188], [6.135, 8.361, 21.442], [9.709, 4.967, 17.544], [7.282, 3.115, 21.86], [0.878, 8.364, 21.434], [8.815, 3.152, 18.219], [3.467, 10.117, 20.346], [4.838, 10.117, 21.818], [9.317, 1.35, 15.859], [2.023, 10.114, 21.867], [2.63, 0.144, 16.83], [5.89, 6.832, 17.377], [5.417, 0.513, 15.175], [0.75, 3.553, 17.795], [10.084, 6.615, 21.801], [4.838, 6.615, 21.823], [9.74, 8.526, 16.395], [4.344, 8.042, 17.468], [4.453, 1.511, 16.722], [4.1, 4.017, 13.507], [7.744, 4.795, 16.392], [2.311, 4.784, 17.642], [8.715, 3.114, 20.327], [10.211, 1.691, 17.7], [2.35, 1.366, 20.052], [10.126, 4.862, 19.849], [8.837, 0.015, 18.106], [2.353, 8.367, 20.054], [4.876, 4.868, 19.864], [6.449, 9.868, 16.328], [10.082, 10.119, 21.8], [7.597, 1.363, 20.048], [3.479, 3.143, 18.192], [8.46, 10.008, 16.24], [4.621, 2.672, 17.506], [10.328, 1.778, 11.959], [3.514, 8.797, 14.468], [7.437, 9.751, 13.07], [2.494, 2.765, 15.432], [2.57, 4.117, 15.773], [0.944, 10.459, 17.856], [7.856, 9.694, 11.745], [5.08, 5.388, 14.461], [4.384, 7.971, 15.162]]}, "structure_after_r2SCAN": {"cell_angstrom": [10.5, 10.5, 27.0], "elements": "O O O O O Si Si O O O O O O O Si O O Si O O O Si Si Si Si O O Si O O O Si O Si O O O O O O O Si O O O Si O Si O O Si Si O O Si O Si O O Si Si O O O Si O Si O O Si O Si Hf Hf Hf Hf Hf O O O O Hf O O Hf O Hf Hf Hf O O O O Hf O Hf O O O O O O O O O O O O O O O Hf Hf O Hf O Hf O O O Hf O Hf O O O O Hf O Hf O Hf Hf Hf O O O O O O O O O Hf B O B B B O O O O O", "tags": "1110111100111110000111101000101100000110110110000100000100101100011000012121212121222121221112221112222122112112122122121111221111112122122122111111111111", "positions_angstrom": [[2.863, 8.331, 13.2], [2.55, 8.856, 10.599], [2.189, 5.076, 9.92], [6.349, 4.383, 5.611], [9.445, 8.468, 9.732], [1.805, 8.386, 11.962], [1.608, 5.373, 11.409], [5.427, 6.483, 11.819], [3.03, 7.819, 5.963], [0.044, 4.913, 8.341], [0.645, 9.524, 12.278], [10.127, 5.643, 15.192], [7.713, 7.336, 11.226], [8.621, 6.458, 17.876], [2.562, 1.654, 9.995], [4.617, 9.996, 6.132], [5.6, 1.878, 5.617], [1.66, 4.864, 8.398], [2.139, 3.711, 7.365], [1.183, 6.924, 11.692], [6.982, 8.939, 9.18], [8.648, 5.416, 14.594], [2.512, 9.398, 9.077], [7.954, 4.515, 5.875], [6.636, 6.206, 10.756], [3.749, 8.804, 8.312], [10.024, 2.492, 7.297], [2.183, 3.877, 5.744], [6.51, 2.751, 9.727], [4.959, 3.397, 7.69], [2.189, 0.917, 11.401], [10.495, 3.022, 10.814], [3.728, 3.622, 5.314], [8.817, 10.15, 6.011], [9.662, 0.844, 5.28], [1.021, 2.878, 5.149], [1.15, 9.013, 8.31], [7.328, 4.789, 11.022], [6.35, 6.456, 9.169], [2.187, 6.271, 7.802], [0.291, 4.41, 11.57], [6.753, 3.282, 11.225], [5.723, 0.973, 8.09], [0.022, 0.198, 9.928], [2.601, 0.499, 8.884], [6.803, 7.678, 8.162], [1.872, 5.429, 5.336], [10.202, 9.527, 8.794], [5.679, 7.827, 6.993], [7.739, 2.235, 11.913], [5.149, 3.364, 6.063], [10.038, 2.383, 5.669], [9.385, 9.998, 7.512], [8.171, 4.303, 7.49], [5.798, 0.552, 6.508], [3.993, 2.338, 9.859], [9.48, 3.697, 8.239], [8.848, 3.365, 5.129], [8.298, 10.477, 13.757], [4.233, 8.568, 6.798], [8.007, 8.699, 10.434], [9.285, 3.129, 9.748], [7.244, 10.468, 6.128], [8.555, 5.945, 5.358], [9.135, 7.288, 6.078], [2.73, 4.971, 12.462], [5.27, 2.331, 8.848], [8.223, 7.359, 7.437], [0.26, 7.228, 6.256], [1.817, 6.752, 6.291], [8.934, 8.699, 5.276], [0.623, 0.408, 11.431], [0.998, 1.486, 20.999], [6.768, 5.258, 17.562], [3.593, 3.237, 19.914], [0.667, 8.427, 17.362], [8.841, 6.736, 19.891], [1.809, 1.93, 15.66], [2.477, 4.985, 19.619], [3.551, 2.403, 14.062], [7.722, 4.987, 19.606], [5.962, 7.144, 13.63], [4.964, 3.241, 21.388], [7.406, 10.231, 21.424], [6.258, 1.485, 21.01], [2.412, 8.68, 16.353], [3.594, 6.738, 19.912], [8.469, 2.188, 13.726], [8.839, 10.236, 19.89], [2.15, 3.234, 21.436], [6.229, 9.446, 13.245], [3.566, 6.595, 17.77], [0.986, 6.398, 17.378], [6.258, 4.986, 21.008], [10.208, 3.236, 21.366], [1.003, 4.984, 21.001], [3.574, 10.197, 14.573], [7.824, 6.7, 14.031], [1.298, 2.672, 9.865], [5.003, 1.493, 19.429], [5.004, 8.487, 19.428], [7.407, 6.737, 21.422], [2.149, 6.737, 21.428], [6.665, 2.092, 14.464], [7.723, 8.486, 19.604], [10.25, 1.49, 19.41], [3.971, 10.049, 17.806], [8.689, 4.119, 13.643], [10.251, 8.49, 19.411], [5.83, 3.538, 17.084], [5.39, 3.412, 12.071], [6.26, 8.484, 21.006], [9.854, 5.093, 17.119], [7.406, 3.238, 21.424], [1.002, 8.488, 20.999], [8.959, 3.269, 17.787], [3.592, 10.24, 19.911], [4.962, 10.24, 21.383], [9.445, 1.422, 15.512], [2.148, 10.237, 21.432], [2.733, 0.247, 16.442], [6.068, 6.955, 17.01], [5.517, 0.606, 14.808], [0.901, 3.681, 17.335], [10.209, 6.738, 21.366], [4.962, 6.738, 21.388], [9.836, 8.632, 15.996], [4.538, 8.185, 17.12], [4.545, 1.602, 16.363], [4.229, 4.203, 13.399], [7.914, 4.897, 15.983], [2.461, 4.917, 17.203], [8.84, 3.237, 19.891], [10.364, 1.819, 17.297], [2.475, 1.489, 19.616], [10.251, 4.985, 19.413], [8.944, 0.116, 17.738], [2.478, 8.49, 19.618], [5.001, 4.991, 19.428], [6.501, 9.939, 16.016], [10.206, 10.242, 21.365], [7.722, 1.486, 19.613], [3.599, 3.273, 17.776], [8.525, 10.086, 15.919], [4.739, 2.771, 17.105], [10.338, 1.785, 11.949], [3.56, 8.844, 14.25], [7.467, 9.895, 12.827], [2.66, 2.802, 15.033], [2.782, 4.176, 15.339], [1.049, 10.562, 17.466], [7.926, 9.864, 11.532], [5.268, 5.513, 14.408], [4.511, 8.073, 14.908]]}, "run_times": ["melt and quench of 2 cells with the learned potential PET-MAD, 64 runs (154 atoms): 2,157 to 5,452 s each on 4 vCPUs (AMD EPYC, Intel Xeon).", "r²SCAN relaxation, 128 runs (154 atoms): 102 to 802 s each on 16 vCPUs (AMD EPYC, Intel Xeon).", "HSE06 single point, 4 runs (154 atoms): 323 to 417 s each on 16 vCPUs (AMD EPYC)."]}